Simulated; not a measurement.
{"formula": "Ba2Au4In3Sn", "space_group": "P-4m2", "property": "plasma frequency and Fermi velocity", "method": {"name": "r²SCAN", "program": "The DFT code and BoltzTraP2 26.3.1", "known_error": "In our tests on 28 metals, its plasma frequencies missed the measured ones by 13% in the median and were mostly too high, most of all in the magnets Fe and FeSn, at 1.7 and 2.6 times the measured."}, "notes": ["BoltzTraP2 interpolated the bands from 495 irreducible k-points. The sums over the Fermi surface are at 300 K, without spin–orbit coupling. The plasma frequency is Drude's, unscreened. All electrons are taken to have one mean free path λ, which isn't calculated. Correlations that make electrons heavier are left out."], "values": {"plasma_frequency_eV": 4.2, "rms_fermi_velocity_1e5_m_per_s": 5.63, "resistivity_times_mean_free_path_1e-16_ohm_m2": 17.1, "lowest_plasma_frequency_eV": 2.63, "highest_plasma_frequency_eV": 4.79, "resistivity_times_mean_free_path_along_best_axis_1e-16_ohm_m2": 13.0, "resistivity_times_mean_free_path_along_worst_axis_1e-16_ohm_m2": 47.6}, "structure": {"cell": {"a": 4.907, "c": 10.967}, "sites": [["Ba", "2g", 0, 0.5, 0.245], ["Au", "1a", 0, 0, 0], ["Au", "1b", 0.5, 0.5, 0], ["Au", "2g", 0, 0.5, 0.6294], ["In", "1c", 0.5, 0.5, 0.5], ["In", "2g", 0, 0.5, 0.8815], ["Sn", "1d", 0, 0, 0.5]], "relaxed_in": "r²SCAN", "starting_structure": "a calculated one from the Alexandria database"}, "ground_state": {"method": "r²SCAN", "program": "dft", "energy_above_hull_meV_per_atom": 14, "magnetic_order": "none"}, "notes_on_the_results": {"notes": ["The plasma frequency is 4.79 eV in the ab plane and 2.63 along c, with a root mean square of 4.20. On their own k-mesh, these sums have 0.56 states per eV and atom at the Fermi level.", "The resistivity times λ is 13.0 × 10⁻¹⁶ Ω m² in the ab plane and 47.6 along c, with a harmonic mean of 17.1."]}, "run_times": {"this_property": ["r²SCAN single point with band energies (10 atoms, 192 k-points, bands at 40 k-points): 38 s on 4 vCPUs (AMD EPYC).", "r²SCAN single point with band energies, 6 runs (10 atoms, 192 k-points): from 20 s (bands at 90 k-points) to 45 s (bands at 320 k-points) on 16 vCPUs (AMD EPYC), summing to 3.4 min.", "BoltzTraP2, band interpolation and Boltzmann transport, 4 runs (10 atoms, 7 bands): from 5 s (40 irreducible k-points) to 8 s (495 irreducible k-points) on 4 vCPUs (AMD EPYC), summing to 26 s.", "Together these used 58 vCPU-minutes."]}}